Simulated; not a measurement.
{"formula": "Ba2AuSb", "space_group": "Fm-3m", "property": "infrared spectrum", "method": {"name": "r²SCAN+rVV10, from the harmonic vibrations at Γ and the Born charges, with the response to a field in r²SCAN", "program": "dft", "known_error": "In our tests of r²SCAN on 200 measured infrared and Raman lines of 41 crystals, half of the frequencies were within 1.6% and nine in ten within 7%, soft ones worst, but no intensity was compared with a measurement."}, "notes": ["By symmetry, the optical modes are T2g, seen in Raman spectra alone; and 2T1u, seen in infrared spectra alone.", "Only a few kinds of bond are examined in naming a mode's motion, so it may also stretch others.", "The lines are at their harmonic, transverse frequencies. Stability away from Γ wasn't calculated. Intensities are areas, averaged over directions and for a mole of the formula as it's written. A relative one has the largest as 100, and is null where symmetry forbids the line. Only the main shares of the kinetic energy are given.", "The values leave out spin–orbit coupling.", "The remaining notes are on the crystal's structure and ground state.", "Without spin–orbit coupling, a narrow gap in r²SCAN+rVV10 of a compound of Sb, Te, Hg or Tl can be too wide as well as too narrow."], "values": {"infrared_active_lines": 2, "strongest_line_cm-1": 103, "its_intensity_km_per_mol": 793, "total_intensity_km_per_mol": 815, "highest_polar_longitudinal_frequency_cm-1": 130, "lines": [{"frequency_cm-1": 43, "symmetry": "T1u", "relative_intensity": 3, "raman_active": false, "kinetic_energy": "Au 67%, Ba 23%"}, {"frequency_cm-1": 88, "symmetry": "T2g", "relative_intensity": null, "raman_active": true, "kinetic_energy": "Ba 100%"}, {"frequency_cm-1": 103, "symmetry": "T1u", "relative_intensity": 100, "raman_active": false, "kinetic_energy": "Sb 69%, Ba 31%", "motion": "stretches Ba–Sb"}]}, "structure": {"cell": {"a": 8.199}, "sites": [["Ba", "8c", 0.25, 0.25, 0.25], ["Au", "4a", 0, 0, 0], ["Sb", "4b", 0.5, 0.5, 0.5]], "relaxed_in": "r²SCAN+rVV10", "starting_structure": "a calculated one from the Open Quantum Materials Database"}, "ground_state": {"method": "r²SCAN+rVV10", "program": "dft", "energy_above_hull_meV_per_atom": 13, "magnetic_order": "none"}, "notes_on_the_results": {"notes": ["The Born charges, as means over directions and each element's atoms, are 2.74 for Ba, −1.01 for Au and −4.47 for Sb. A flat surface's strongest phonon polariton, at which the permittivity is −1, lies at 129 cm⁻¹."]}, "run_times": {"this_property": ["r²SCAN+rVV10 finite-difference Γ-point phonons with their ground state (4 atoms, 6×6×6 k-mesh): 13 s on 16 vCPUs (AMD EPYC).", "r²SCAN DFPT permittivity and Born charges with their ground state (4 atoms, 6×6×6 k-mesh, 12×12×12 k-mesh for the density and further k-points of its own for the field's response): 96 s on 4 vCPUs (AMD EPYC).", "Together these used 9.9 vCPU-minutes."]}}